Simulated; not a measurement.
{"step": "Mo(CH2CHCH2)Cp(CO)2* + H* → MoCp(CO)2* + CH3CHCH2*", "covered_by": "H*, 20 in the cell, or 11.4 a nm²", "abbreviations": {"Cp": "cyclopentadienyl, C5H5"}, "face": "Mo(110)", "about": "Part of a network of reactions for the thermal atomic layer deposition of Mo on itself. The slab was cut from the crystal at rev-vdW-DF2's lattice (a = 3.149 Å), and is 6.7 Å thick, with its lowest 50% of atoms held. In rev-vdW-DF2's tests of this slab with Cl, CO and an adatom, a finer k-mesh than the energies' moved an energy of adsorption by up to 0.03 eV (1.5%), a wider cell (where the site was the same) by 0.02 eV (0.8%), and more held layers by 0.02 eV (0.9%), where the percentages are of those energies' mean size. ", "method": "Plane-wave PAW DFT in our DFT code. rev-vdW-DF2 made the structures and vibrations, from starts that learned potentials proposed, and r²SCAN+rVV10, optB88-vdW and RPBE are single points on those structures. optB88-vdW is close kin to rev-vdW-DF2, so their agreement shows little. RPBE has no dispersion, so it binds large fragments too weakly, to the slab and to each other. A star marks what is adsorbed. Energies are electronic, with no zero-point energy unless they say so. PET-MAD ran with D3 dispersion. The slab is Mo100, with its lowest 50 atoms held, in a cell of 1.75 nm² by 25 Å, with a dipole correction. Its k-mesh is 2×2 shifted for structures and 3×3 for energies, which are extrapolated from a Gaussian smearing of 0.2 eV. Each energy had a search for lower electronic states. rev-vdW-DF2's also tested for a magnet, and the other methods have spin only where it found one. In a bond or a structure the slab's atoms are marked (s) and the layer's (l), and z is from the slab's highest atom under the layer alone. Atoms count as bonded within 1.22 times the sum of their covalent radii plus 0.1 Å, and hollows of different stacking aren't told apart. Wavenumbers are with the slab held still, so by the reduced mass the stretch of a bond to one of its atoms is too low, by up to about half where that atom is much the lighter. The layer is held still too, so the stretch of a heavy atom's bond to one of its light atoms can be several times too low. The layer's copies are spectators, and whatever the equation names is added to them. Every structure has that same count, which stay whole on the slab but are arranged anew, and its energy is taken against the layer alone, as its own search arranged it, which needn't be the lowest way. What is added can squeeze the spectators into the rest of a small cell, which can cost more than on a wide face at this coverage. Only a metal atom that is added, bare or in a complex, may bond to spectators, and not if one of its ligands is their like. Any other bond to one counts as another species, and so as another step. Whether such a layer would form, or last at a process's temperature, isn't tested here. Each reactant and product is at its lowest found, in a cell of its own with the whole layer. But Mo(CH2CHCH2)Cp(CO)2* was sought by landing the free molecule, so a lower form may lie behind a barrier. A path may pass through such a form, and the values still count from the given one.", "the_layer_alone_in_rev-vdW-DF2": {"copies_by_their_bonds": {"H to 3 Mo": 20}}, "search": "The learned potential PET-MAD began 64 scans, and refined the lowest. Another search began from a low pose of Mo(CH2CHCH2)Cp(CO)2* that DFT had relaxed. DFT tried only the lowest few paths, and a lower one may exist. Moves between sites, of the spectators too, are taken to be faster than the step.", "known_errors": ["Against 15 barriers of small molecules on Ru, Rh, Ir and NiAl, derived from measurements (three are those of functionals that match molecular beams, one of them RPBE), the mean absolute error was 0.41 eV (46% of the mean size) in rev-vdW-DF2, 0.50 (55%) in r²SCAN+rVV10, 0.35 (39%) in optB88-vdW and 0.16 (18%) in RPBE. On average rev-vdW-DF2 put the 7 from the gas 0.56 eV (77%) too low, the 5 splittings on the surface 0.29 eV (31%) too low and the 3 recombinations 0.28 eV (22%) too high. In rev-vdW-DF2, 29 differences between them of over 0.2 eV (0.87 on average) were 58% off, and 86% had the right sign. So rev-vdW-DF2 missed our pass mark (0.2 eV and 25%, with differences under 50% off and 85% right in sign). RPBE met it. Trends between faces are barely tested. No measured case had a halogen, a precursor or a large ligand, or was on Mo or a silicide.", "In all 26 whole reactions that were checked against tabulated enthalpies (of metal halides, carbonyls and RuO₄), all four methods put the way from the gaseous precursor to the film too far uphill, by a mean 1.6 to 1.9 eV a molecule (47% to 57% of the mean size). Their spread doesn't show this error, and how it's shared among the steps is unknown.", "That check is of clean faces. Among spectators only two values were checked, water's binding among O on Ru and CO's barrier to burning among O on Rh (with 0.44 of a layer, against the measured 0.5), and the mean absolute error was 0.18 eV (20% of the mean size) in rev-vdW-DF2, 0.33 (37%) in r²SCAN+rVV10, 0.18 (21%) in optB88-vdW and 0.27 (30%) in RPBE. These are too few for a pass.", "A lower arrangement may exist. A fragment that is no step's reactant has seldom had such a start.", "Of 161 random states and tops on covered faces, a search twice as long from another seed found one lower by over 0.1 eV for 29 (18%), by 1.12 eV at most, and only a higher one for 25. It found one for 1 of the 2 that had none.", "In 14 random cases with no spin in the narrower cells, VASP's r²SCAN+rVV10 gave the saddles' heights over their two ends within 0.008 eV of this program's on average (1.0% of their mean size), and 0.04 eV at worst."], "outcome": "On the lowest proposed path DFT couldn't converge this step's saddle, so the barrier is only an estimate, which may be too high or too low. The top is no stationary point: DFT relaxed it with its reacting coordinates held where PET-MAD's path was highest, and with springs on any other bond within the adsorbate that was about to part. Its distances from the slab were held too, as a first relaxation slid away from that point or was otherwise unsound. ", "in_rev-vdW-DF2": {"apart": {"Mo(CH2CHCH2)Cp(CO)2*": "Mo to 4 Mo; C to 3 Mo (×3); H to 1 Mo; C to 1 Mo; C to 2 Mo; O to 1 Mo; O to 2 Mo", "H*": "H to 3 Mo"}, "at_the_top": {"bonds_to_the_slab_Å": {"Mo1–Mo(s)": [2.66, 2.9, 3.39], "C2–Mo(s)": [2.62], "C5–Mo(s)": [2.3], "C7–Mo(s)": [2.34, 2.43, 2.54], "H8–Mo(s)": [2.17], "C20–Mo(s)": [2.11, 2.38, 2.69], "C22–Mo(s)": [2.07, 2.18, 2.62], "O23–Mo(s)": [2.12, 2.31], "H24–Mo(s)": [2.02]}, "own_bonds_Å": {"C2–C5": 1.43, "C5–C7": 1.45, "Mo1–C10": 2.36, "Mo1–C12": 2.42, "C10–C12": 1.43, "Mo1–C14": 2.38, "C12–C14": 1.42, "Mo1–C16": 2.33, "C14–C16": 1.43, "Mo1–C18": 2.33, "C10–C18": 1.43, "C16–C18": 1.43, "Mo1–C20": 2.07, "C20–O21": 1.25, "Mo1–C22": 2.09, "C22–O23": 1.34, "C2–H24": 1.37}, "bader_charge_e": -1.96, "bader_charges_e": {"Mo1": 1.12, "C2": -0.09, "C5": -0.15, "C7": -0.39, "C10": -0.13, "C12": -0.1, "C14": -0.12, "C16": -0.13, "C18": -0.13, "C20": 0.14, "O21": -1.11, "C22": -0.18, "O23": -1.07}, "work_function_eV": {"the_layer_alone": 4.84, "with_it": 4.17}, "wavenumbers_cm-1": "543i 68i 54 57 73 109 129 147 163 164 204 215 219 264 280 306 309 327 342 355 401 423 435 468 492 497 576 591 613 649 668 737 789 799 813 821 822 885 890 941 967 997 1002 1009 1045 1051 1054 1067 1111 1123 1154 1196 1246 1300 1337 1348 1355 1412 1417 1419 1420 1438 2660 2842 2941 3061 3098 3133 3136 3145 3152 3160", "to_the_nearest_spectators_Å": ["Mo1–H(l) 1.83", "H8–H(l) 2.12", "H9–H(l) 2.14"]}}, "notes": ["Some of the clean face's values are from a cell of another width.", "The clean face's top is no saddle."], "doubts": ["Some of these results are doubtful; see the notes after them."], "notes_on_the_results": {"doubts": ["In rev-vdW-DF2 1 of 5 starts of Mo(CH2CHCH2)Cp(CO)2* didn't stay as they were. The lowest of those became MoCp(CO)2* + CH2CHCH2*, 0.17 eV above the given state, which may be short-lived.", "On PET-MAD 19 of 112 starts of Mo(CH2CHCH2)Cp(CO)2* on the clean face broke up, so it may split as it lands. Its state is only the lowest that stayed whole."]}, "run_times": ["a search for a fragment's layers with the learned potential PET-MAD (142 atoms): 2,122 s on 16 vCPUs (AMD EPYC).", "anneals by molecular dynamics, and relaxations with a learned potential, and not DFT (120 atoms): 104 s on one shared H100.", "relaxations with a learned potential, and not DFT (120 atoms): 1 s on one shared H100.", "rev-vdW-DF2 relaxation of a slab in our DFT code, 4 runs (120 atoms): 72 to 83 s each on 16 vCPUs (AMD EPYC).", "rev-vdW-DF2 single point on a slab in our DFT code, with a search for lower electronic states, 4 runs (120 to 144 atoms): 46 to 643 s each on 16 vCPUs (AMD EPYC).", "a search for a fragment's poses with the learned potential PET-MAD (123 atoms): 1,533 s on 16 vCPUs (AMD EPYC).", "a search for a step's saddles with the learned potential PET-MAD, 3 runs (124 to 144 atoms): 5,335 to 7,924 s each on 16 vCPUs (AMD EPYC, Intel Xeon).", "a search for a fragment's poses among spectators with the learned potential PET-MAD (143 atoms): 1,095 s on 16 vCPUs (AMD EPYC).", "rev-vdW-DF2 search for a saddle and its ends in our DFT code, with the learned potential PET-MAD choosing the steps, 2 runs (144 atoms): 8,018 to 14,876 s each on 16 vCPUs (AMD EPYC, Intel Xeon).", "r²SCAN+rVV10 single point on a slab in our DFT code, with a search for lower electronic states, 2 runs (120 to 144 atoms): 276 to 862 s each on 16 vCPUs (AMD EPYC, Intel Xeon).", "optB88-vdW single point on a slab in our DFT code, with a search for lower electronic states, 2 runs (120 to 144 atoms): 72 to 114 s each on 16 vCPUs (AMD EPYC).", "RPBE single point on a slab in our DFT code, with a search for lower electronic states, 2 runs (120 to 144 atoms): 81 to 100 s each on 16 vCPUs (AMD EPYC).", "rev-vdW-DF2 relaxation of a held top in our DFT code, with the learned potential PET-MAD choosing the steps, 2 runs (144 atoms): 215 to 504 s each on 16 vCPUs (AMD EPYC, Intel Xeon).", "rev-vdW-DF2 force constants of an adsorbate by finite differences in our DFT code, 4 runs (144 atoms): 1,342 to 1,668 s each on 16 vCPUs (AMD EPYC)."]}